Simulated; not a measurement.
{"formula": "Sr2Ni2As2N", "space_group": "C2/m", "property": "plasma frequency and Fermi velocity", "method": {"name": "r²SCAN", "program": "The DFT code and BoltzTraP2 26.3.1", "known_error": "In our tests on 28 metals, its plasma frequencies missed the measured ones by 13% in the median and were mostly too high, most of all in the magnets Fe and FeSn, at 1.7 and 2.6 times the measured."}, "notes": ["BoltzTraP2 interpolated the bands from 1113 irreducible k-points. The sums over the Fermi surface are at 300 K, without spin–orbit coupling. The plasma frequency is Drude's, unscreened. All electrons are taken to have one mean free path λ, which isn't calculated. Correlations that make electrons heavier are left out."], "values": {"plasma_frequency_eV": 3.16, "rms_fermi_velocity_1e5_m_per_s": 3.63, "resistivity_times_mean_free_path_1e-16_ohm_m2": 18.8, "lowest_plasma_frequency_eV": 1.62, "highest_plasma_frequency_eV": 3.85, "resistivity_times_mean_free_path_along_best_axis_1e-16_ohm_m2": 13.3, "resistivity_times_mean_free_path_along_worst_axis_1e-16_ohm_m2": 60.5}, "structure": {"cell": {"a": 11.601, "b": 3.967, "c": 7.049, "beta": 125.47}, "sites": [["Sr", "4i", 0.4474, 0, 0.7059], ["Ni", "4i", 0.1778, 0, 0.0795], ["As", "4i", 0.1906, 0, 0.7541], ["N", "2a", 0, 0, 0]], "relaxed_in": "r²SCAN", "starting_structure": "a calculated one from the Alexandria database"}, "ground_state": {"method": "r²SCAN", "program": "dft", "energy_above_hull_meV_per_atom": 27, "magnetic_order": "none"}, "notes_on_the_results": {"notes": ["The plasma frequency is 3.85 eV at 5° from a, 3.55 along b and 1.62 at 5° from the normal to the ab plane, with a root mean square of 3.16. On their own k-mesh, these sums have 0.55 states per eV and atom at the Fermi level.", "The resistivity times λ is 13.3 × 10⁻¹⁶ Ω m² at 5° from a, 14.8 along b and 60.5 at 5° from the normal to the ab plane, with a harmonic mean of 18.8."]}, "run_times": {"this_property": ["r²SCAN single point with band energies, 5 runs (7 atoms, 360 k-points): from 11 s (bands at 164 k-points) to 37 s (bands at 1,113 k-points) on 16 vCPUs (Intel Xeon), summing to 2.2 min.", "BoltzTraP2, band interpolation and Boltzmann transport, 3 runs (7 atoms, 5 bands): from 3 s (164 irreducible k-points) to 6 s (1,113 irreducible k-points) on 4 vCPUs (Intel Xeon), summing to 14 s.", "Together these used 37 vCPU-minutes."]}}